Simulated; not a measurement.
{"formula": "Bi8Te3", "space_group": "R-3m", "property": "optical response and colour of a metal", "method": {"name": "r²SCAN+rVV10", "program": "dft", "known_error": "In our tests on 21 metals, its reflectance near 633 nm missed the measured one by 4 percentage points in the median, but by 19 to 28 in copper, TiN and AuAl₂, and in an earlier test by 38 in VN."}, "notes": ["The spectrum is that of independent particles, without local fields or spin–orbit coupling. The free electrons' damping isn't calculated, but taken as 0.1 eV. The transitions between bands are smeared by 0.1 eV, and their lifetimes, which would smooth peaks and dips, are left out.", "A reflectance is a flat surface's at normal incidence, and the colour is that of its mirror reflection in daylight. They and ε are means over polarisations. The film is free-standing and has that mean ε, and the sunlight is AM1.5G. The sphere is far smaller than the wavelength, and a value for a range is a mean over photon energy.", "Local fields would change ε most for light polarised perpendicular to its layers."], "caution": "Some of these results are doubtful; see the notes after them.", "values": {"unscreened_plasma_energy_of_free_electrons_eV": null, "polarisation_of_plasmon_and_onset": "none, as they are those of the mean ε", "lowest_plasmon_eV": null, "interband_onset_eV": null, "reflectance_percent": {"450 nm": 77, "550 nm": 73, "633 nm": 68, "650 nm": 68}, "permittivity_at_633_nm": {"ε1": 0.81, "ε2": 52}, "interband_ε2": {"0.5 eV": 52, "0.75 eV": 42, "1 eV": 39, "1.25 eV": 41, "1.5 eV": 48, "2 eV": 52, "3 eV": 11, "5 eV": 2.9}, "colour_CIELAB": {"L*": 88, "a*": -2, "b*": -4, "C*": 4}, "sunlight_absorbed_by_an_opaque_piece_percent": 33, "daylight_through_a_10_nm_film_percent": 7, "width_of_hyperbolic_range_eV": 0.0, "absorption_of_a_small_sphere_in_water_um2_per_um3": {"400 to 700 nm": 6.9, "700 to 1350 nm": 2.3}, "mean_interband_ε2_from_800_to_2500_nm": 43}, "structure": {"cell": {"a": 4.474, "c": 66.72}, "sites": [["Bi", "6c", 0, 0, 0.0928], ["Bi", "6c", 0, 0, 0.1789], ["Bi", "6c", 0, 0, 0.363], ["Bi", "6c", 0, 0, 0.4506], ["Te", "3a", 0, 0, 0], ["Te", "6c", 0, 0, 0.2784]], "relaxed_in": "r²SCAN+rVV10", "starting_structure": "a calculated one, made by putting other elements into a structure from the Materials Project or the Crystallography Open Database and relaxing it with the learned potential PET-OMat"}, "ground_state": {"method": "r²SCAN+rVV10", "program": "dft", "energy_above_hull_meV_per_atom": 6, "magnetic_order": "none"}, "notes_on_the_results": {"notes": ["In this method it is a semimetal, whose few free carriers depend on how the Fermi level is smeared. Their plasma energy comes out about 1.1 eV (1.3 across c and 0.6 along c), which is too rough to count as a value, and the plasmon gets none either.", "Up to 8 eV, the mean ε₂ of the transitions between bands has local peaks of 52 at 2.0 eV and 5.2 at 7.3 eV. It is already over 1 at 0.3 eV, the lowest energy that is looked at, so no onset is given.", "At 633 nm, by axis, ε is −7.3 + 48i across c and 17 + 61i along c. Depending on the polarisation, it reflects 69% across c and 67% along c, a contrast of 2 points.", "Between 0.5 and 5 eV, a small sphere of it in water absorbs with its most prominent peak at 4.84 eV, where its cross-section for each volume is 179 μm² per μm³ and ε is −3.7 + 2.5i for the polarisation that absorbs most. The sphere's plasmon needs ε₁ near −3.5 and a small ε₂.", "From 6.87 eV to 7.26 eV, ε₁ is negative for one polarisation and positive for another, and that is the widest of several such stretches. But to count as hyperbolic it has to be larger in size than ε₂ in both, and no such range is 0.05 eV wide. Within that stretch it comes nearest at 7.13 eV, where ε is −0.37 + 4.8i across c and 0.32 + 4.3i along c.", "The remaining notes are on the crystal's structure and ground state.", "The ground state's bands, in r²SCAN+rVV10, touch or overlap only slightly, and that functional can close a real gap."]}, "run_times": {"this_property": ["r²SCAN+rVV10 single point with independent-particle optics (11 atoms, 100 k-points, 102 empty bands): 20 min on 4 vCPUs (AMD EPYC)."]}}